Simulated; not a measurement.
{"material": "amorphous Sc₀.₇Nb₀.₃O₁.₈ on Si", "family": "amorphous insulators on silicon, germanium and other cubic channels", "design": {"channel": "Si", "host": "Sc", "guest": "Nb", "share": 0.3, "nitrogen": 0}, "what": "one periodic stack of amorphous Sc₀.₇Nb₀.₃O₁.₈ and Si(001), with two interfaces", "formula": "Nb12Sc28O88Si88", "method": "A stack is periodic, with two abrupt interfaces on Si(001), and has no native oxide, interlayer, hydrogen or fixed charge. The insulator has just enough extra anions to take the electrons of the faces' cut bonds. The insulator was melted and quenched between the faces by the learned potential PET-MAD, with every mass set to 25 u, under restraints that keep the channel whole, its back bonds free of anions, the anions apart and the film unpolarised. Then r²SCAN relaxed it for up to about eight steps at one k-point, with the channel's inner planes held, and lined up the two sides by the potentials at their atoms. The insulator's edges are medians over 6 cells of the glass alone, which PET-MAD quenched and r²SCAN relaxed. They are from PBE0 with 1/ε∞ of exact exchange, in one snapshot of PET-MAD's zero-point and 300 K vibrations. The channel's edges are HSE06's at r²SCAN's lattice, with the valence edge raised as spin–orbit coupling raises r²SCAN's. The code is our DFT code, but for the channel's lattice and spin–orbit shift and the glass's ε∞, which are VASP's.", "check_against_measurements": {"summary": "This method failed its check, against internal photoemission from one group on 12 channels and photoemission from seven groups on silicon. Between channels, a change in the insulator's conduction edge over the channel's valence edge was 0.68 eV off (root mean square), where 0.5 was allowed and predicting no change gives 0.70. A change of insulator was 0.69 eV off for electrons, against 0.64, and 0.87 for holes, against 0.92. Without silica, both were about twice as far off as predicting no change. Against internal photoemission, the conduction edges of insulators other than silica lay 0.5 eV too low on silicon, on average, and 0.5 eV too high on germanium. Barriers for holes were 0.7 eV too high on average, and Al₂O₃'s and HfO₂'s on silicon 0.9 to 2.3 eV too high. Nine of the alloy channels weren't compared, SiGe among them. The channel's gap, which the barrier for electrons subtracts, is unchecked, as are the density, the permittivity and the bonds.", "properties": {}}, "caveats": ["The potential feels no long-range field, and it sets where the ions near the interface end up, and so the interface's dipole. Melting eight pairs again in r²SCAN moved their mean barriers by up to 0.7 eV, and the standard errors leave that out.", "A stack has a gap if r²SCAN gives it over 0.3 eV at its one k-point. The others are averaged in, and the mean is unsound if they are the majority.", "By our own rule, a cell is partly crystallised if its cations' strongest Bragg peak is over half a perfect crystal's. Glassy ones have 0.15 to 0.4 of it, and some lie between.", "The hybrid's gaps of these glasses can miss those of real films by about 2 eV either way. Silica's is 9.9 eV against a measured 8.9 (Afanas'ev and Stesmans, 2000)."], "against_photoemission": "This very pair wasn't compared. In the check's Sc₂O₃ on Si, the insulator's conduction edge over the channel's valence edge is 0.33 eV below one group's measured value, and the barrier for holes is 0.51 eV above what follows from that group's gap of the insulator. This design may miss by another amount.", "this_stack": {"electron_barrier_ev": 0.864, "hole_barrier_ev": 3.467, "r2scan_gap_at_one_k_point_ev": 0.608}, "mean_of_all_stacks": {"electron_barrier_ev": 0.519, "hole_barrier_ev": 3.813, "percent_with_a_gap": 80.0}, "partly_crystallised": false, "strongest_bragg_peak_of_the_cations": 0.248, "mean_atom_of_the_channel_faces": {"bonds_to_insulator_anions": 2.0, "bonds_to_insulator_cations": 0.0, "bonds_along_the_face": 0.0, "share_with_under_four_bonds": 0.0}, "largest_force_left_ev_angstrom": 0.076, "quench_ps": 14.7, "structure_from_learned_potential": {"lattice_angstrom": [[10.88, 0.0, 0.0], [0.0, 10.88, 0.0], [0.0, 0.0, 31.311]], "sites_fractional": [["Si", 0.9737, 0.9872, 0.4349], ["Si", 0.2827, 0.2703, 0.4397], ["Si", 0.0234, 0.5283, 0.4345], ["Si", 0.233, 0.7344, 0.4381], ["Si", 0.5253, 0.014, 0.4342], ["Si", 0.7176, 0.2365, 0.4317], ["Si", 0.4809, 0.484, 0.4294], ["Si", 0.763, 0.7785, 0.4367], ["Si", 0.1305, 0.3751, 0.395], ["Si", 0.3762, 0.1242, 0.3938], ["Si", 0.1213, 0.8755, 0.3942], ["Si", 0.3684, 0.6284, 0.3906], ["Si", 0.6172, 0.3735, 0.3866], ["Si", 0.8746, 0.1338, 0.392], ["Si", 0.6249, 0.8739, 0.3891], ["Si", 0.8739, 0.6311, 0.3938], ["Si", 0.0038, 0.2545, 0.3493], ["Si", 0.2486, 0.9993, 0.3501], ["Si", 0.9995, 0.752, 0.3483], ["Si", 0.2483, 0.4988, 0.3478], ["Si", 0.4952, 0.2443, 0.346], ["Si", 0.752, 0.0035, 0.3476], ["Si", 0.4979, 0.7487, 0.3476], ["Si", 0.7516, 0.5024, 0.3487], ["Si", 0.125, 0.125, 0.304], ["Si", 0.375, 0.375, 0.304], ["Si", 0.125, 0.625, 0.304], ["Si", 0.375, 0.875, 0.304], ["Si", 0.625, 0.125, 0.304], ["Si", 0.875, 0.375, 0.304], ["Si", 0.625, 0.625, 0.304], ["Si", 0.875, 0.875, 0.304], ["Si", 0.0, 0.0, 0.2606], ["Si", 0.25, 0.25, 0.2606], ["Si", 0.0, 0.5, 0.2606], ["Si", 0.25, 0.75, 0.2606], ["Si", 0.5, 0.0, 0.2606], ["Si", 0.75, 0.25, 0.2606], ["Si", 0.5, 0.5, 0.2606], ["Si", 0.75, 0.75, 0.2606], ["Si", 0.125, 0.375, 0.2172], ["Si", 0.375, 0.125, 0.2172], ["Si", 0.125, 0.875, 0.2172], ["Si", 0.375, 0.625, 0.2172], ["Si", 0.625, 0.375, 0.2172], ["Si", 0.875, 0.125, 0.2172], ["Si", 0.625, 0.875, 0.2172], ["Si", 0.875, 0.625, 0.2172], ["Si", 0.0, 0.25, 0.1737], ["Si", 0.25, 0.0, 0.1737], ["Si", 0.0, 0.75, 0.1737], ["Si", 0.25, 0.5, 0.1737], ["Si", 0.5, 0.25, 0.1737], ["Si", 0.75, 0.0, 0.1737], ["Si", 0.5, 0.75, 0.1737], ["Si", 0.75, 0.5, 0.1737], ["Si", 0.125, 0.125, 0.1303], ["Si", 0.375, 0.375, 0.1303], ["Si", 0.125, 0.625, 0.1303], ["Si", 0.375, 0.875, 0.1303], ["Si", 0.625, 0.125, 0.1303], ["Si", 0.875, 0.375, 0.1303], ["Si", 0.625, 0.625, 0.1303], ["Si", 0.875, 0.875, 0.1303], ["Si", 0.9978, 0.0065, 0.0872], ["Si", 0.2469, 0.249, 0.0851], ["Si", 0.0036, 0.4997, 0.0846], ["Si", 0.2492, 0.749, 0.0854], ["Si", 0.5031, 0.0012, 0.0854], ["Si", 0.7444, 0.2519, 0.0877], ["Si", 0.4966, 0.5047, 0.0858], ["Si", 0.7493, 0.7512, 0.0852], ["Si", 0.121, 0.3678, 0.0382], ["Si", 0.38, 0.1297, 0.0422], ["Si", 0.1288, 0.8876, 0.0449], ["Si", 0.3696, 0.6224, 0.0389], ["Si", 0.6209, 0.3754, 0.044], ["Si", 0.8666, 0.1286, 0.0443], ["Si", 0.6268, 0.8776, 0.0395], ["Si", 0.8818, 0.6321, 0.0417], ["Si", 0.967, 0.2594, 0.996], ["Si", 0.2783, 0.9836, 0.0002], ["Si", 0.9879, 0.7892, 0.0013], ["Si", 0.2641, 0.4728, 0.9938], ["Si", 0.4811, 0.273, 0.997], ["Si", 0.7695, 0.992, 0.996], ["Si", 0.481, 0.7696, 0.9978], ["Si", 0.7659, 0.4844, 0.0041], ["O", 0.8353, 0.4065, 0.5801], ["O", 0.4301, 0.2291, 0.5759], ["O", 0.5404, 0.2158, 0.9552], ["O", 0.6112, 0.4249, 0.5474], ["O", 0.7288, 0.8995, 0.6319], ["O", 0.2613, 0.3661, 0.8533], ["Sc", 0.1738, 0.5025, 0.8877], ["O", 0.4171, 0.9441, 0.8892], ["O", 0.6006, 0.7622, 0.871], ["Sc", 0.366, 0.606, 0.6558], ["Nb", 0.3957, 0.4079, 0.7248], ["O", 0.2609, 0.0839, 0.85], ["Nb", 0.3887, 0.0964, 0.717], ["O", 0.7052, 0.7621, 0.4854], ["O", 0.5553, 0.5183, 0.809], ["O", 0.9579, 0.4767, 0.4768], ["Sc", 0.4857, 0.4032, 0.5979], ["O", 0.3808, 0.1163, 0.7769], ["O", 0.7885, 0.3351, 0.6899], ["O", 0.6518, 0.7526, 0.7165], ["Nb", 0.4276, 0.432, 0.8432], ["O", 0.4276, 0.5788, 0.7182], ["O", 0.3762, 0.3752, 0.9842], ["Nb", 0.2401, 0.9705, 0.8969], ["O", 0.3278, 0.897, 0.5838], ["O", 0.5567, 0.55, 0.4665], ["O", 0.0137, 0.9402, 0.6542], ["O", 0.2438, 0.799, 0.8939], ["O", 0.6292, 0.0575, 0.8579], ["Sc", 0.619, 0.5736, 0.7027], ["O", 0.2963, 0.7863, 0.4809], ["O", 0.2568, 0.0375, 0.6675], ["O", 0.384, 0.3807, 0.4479], ["O", 0.0044, 0.3987, 0.8843], ["O", 0.2373, 0.7525, 0.6586], ["Sc", 0.1605, 0.4469, 0.6089], ["O", 0.7807, 0.5768, 0.6583], ["O", 0.4267, 0.2594, 0.686], ["O", 0.2312, 0.2317, 0.7321], ["O", 0.1404, 0.0901, 0.569], ["O", 0.5331, 0.499, 0.6483], ["Sc", 0.4608, 0.0346, 0.834], ["O", 0.2525, 0.4549, 0.6844], ["Nb", 0.1224, 0.3191, 0.6963], ["Sc", 0.2606, 0.2158, 0.548], ["O", 0.073, 0.6471, 0.8648], ["O", 0.7846, 0.6973, 0.8122], ["O", 0.3774, 0.5684, 0.8762], ["Nb", 0.8677, 0.5788, 0.6068], ["O", 0.6386, 0.1123, 0.4469], ["Sc", 0.4329, 0.7541, 0.8954], ["O", 0.0213, 0.0415, 0.4793], ["Sc", 0.6276, 0.6075, 0.5187], ["O", 0.9597, 0.6874, 0.7136], ["Sc", 0.5923, 0.9133, 0.7415], ["Sc", 0.6909, 0.95, 0.5125], ["O", 0.7594, 0.9094, 0.7717], ["Nb", 0.9287, 0.2839, 0.8458], ["Sc", 0.8647, 0.2814, 0.6375], ["Sc", 0.9815, 0.0851, 0.5379], ["O", 0.7443, 0.052, 0.9486], ["O", 0.9398, 0.7481, 0.6183], ["Nb", 0.0024, 0.7588, 0.9011], ["O", 0.3736, 0.872, 0.9868], ["Nb", 0.7255, 0.5348, 0.8149], ["O", 0.8608, 0.9343, 0.55], ["Sc", 0.7115, 0.695, 0.9157], ["O", 0.9882, 0.1771, 0.9538], ["Sc", 0.6407, 0.1864, 0.9041], ["Sc", 0.2365, 0.2307, 0.8058], ["Sc", 0.9128, 0.0446, 0.9154], ["Sc", 0.1056, 0.1031, 0.6342], ["Sc", 0.7015, 0.8851, 0.8346], ["O", 0.5075, 0.9527, 0.482], ["O", 0.1573, 0.3635, 0.5513], ["O", 0.2555, 0.208, 0.4851], ["O", 0.4858, 0.0128, 0.6398], ["O", 0.7285, 0.5399, 0.8752], ["O", 0.7405, 0.6526, 0.5741], ["O", 0.8816, 0.8901, 0.9834], ["O", 0.0241, 0.5564, 0.5761], ["O", 0.894, 0.6383, 0.924], ["O", 0.0022, 0.203, 0.6784], ["O", 0.178, 0.2774, 0.6332], ["Nb", 0.3546, 0.8999, 0.6423], ["O", 0.7609, 0.5523, 0.7483], ["O", 0.5306, 0.9017, 0.8008], ["O", 0.709, 0.5345, 0.9595], ["O", 0.6781, 0.136, 0.5388], ["O", 0.5155, 0.3089, 0.8668], ["O", 0.905, 0.1189, 0.8589], ["O", 0.8717, 0.3806, 0.9832], ["O", 0.3322, 0.507, 0.6015], ["O", 0.5709, 0.0995, 0.72], ["O", 0.8552, 0.8964, 0.4481], ["O", 0.3597, 0.3818, 0.7832], ["Sc", 0.811, 0.7445, 0.7497], ["O", 0.5686, 0.3963, 0.7285], ["Sc", 0.6055, 0.7766, 0.6002], ["O", 0.0589, 0.2562, 0.809], ["Sc", 0.6211, 0.2573, 0.6891], ["O", 0.9882, 0.4452, 0.6484], ["O", 0.9144, 0.1041, 0.6064], ["O", 0.7838, 0.2949, 0.8948], ["O", 0.4731, 0.7576, 0.6425], ["O", 0.5819, 0.9251, 0.561], ["Sc", 0.5597, 0.1063, 0.5931], ["Nb", 0.8802, 0.9239, 0.6116], ["Nb", 0.7322, 0.2973, 0.5369], ["O", 0.0584, 0.9414, 0.8965], ["O", 0.665, 0.2371, 0.6221], ["O", 0.2368, 0.0374, 0.9532], ["O", 0.821, 0.3851, 0.8117], ["O", 0.0684, 0.759, 0.9587], ["O", 0.5045, 0.7019, 0.549], ["O", 0.4084, 0.9258, 0.714], ["Sc", 0.0575, 0.7692, 0.6699], ["O", 0.2035, 0.5116, 0.9489], ["O", 0.9063, 0.2504, 0.5286], ["Sc", 0.4077, 0.8438, 0.5264], ["O", 0.8411, 0.8435, 0.8885], ["Sc", 0.8945, 0.4949, 0.7069], ["Sc", 0.995, 0.4178, 0.5332], ["Sc", 0.8432, 0.4513, 0.9187], ["O", 0.7288, 0.3142, 0.4773], ["O", 0.0369, 0.4132, 0.734], ["O", 0.128, 0.6297, 0.449], ["O", 0.5339, 0.7283, 0.9508]]}, "structure_after_r2scan": {"lattice_angstrom": [[10.88, 0.0, 0.0], [0.0, 10.88, 0.0], [0.0, 0.0, 31.311]], "sites_fractional": [["Si", 0.9733, 0.9864, 0.4346], ["Si", 0.2827, 0.2698, 0.439], ["Si", 0.024, 0.5294, 0.4358], ["Si", 0.2335, 0.7331, 0.4379], ["Si", 0.5269, 0.0136, 0.4338], ["Si", 0.719, 0.2332, 0.4301], ["Si", 0.4792, 0.4817, 0.4293], ["Si", 0.7646, 0.7788, 0.4361], ["Si", 0.1291, 0.3752, 0.3961], ["Si", 0.3761, 0.1236, 0.394], ["Si", 0.1212, 0.8745, 0.3947], ["Si", 0.3688, 0.6279, 0.391], ["Si", 0.6166, 0.3729, 0.3868], ["Si", 0.8762, 0.1324, 0.3914], ["Si", 0.6249, 0.8728, 0.3891], ["Si", 0.8749, 0.6299, 0.3944], ["Si", 0.0045, 0.2551, 0.349], ["Si", 0.2482, 0.9987, 0.3499], ["Si", 0.9997, 0.7514, 0.3483], ["Si", 0.2478, 0.4983, 0.348], ["Si", 0.4953, 0.2437, 0.3459], ["Si", 0.7517, 0.0027, 0.3473], ["Si", 0.4974, 0.7478, 0.3473], ["Si", 0.7518, 0.5021, 0.3487], ["Si", 0.125, 0.125, 0.304], ["Si", 0.375, 0.375, 0.304], ["Si", 0.125, 0.625, 0.304], ["Si", 0.375, 0.875, 0.304], ["Si", 0.625, 0.125, 0.304], ["Si", 0.875, 0.375, 0.304], ["Si", 0.625, 0.625, 0.304], ["Si", 0.875, 0.875, 0.304], ["Si", 0.0, 0.0, 0.2606], ["Si", 0.25, 0.25, 0.2606], ["Si", 0.0, 0.5, 0.2606], ["Si", 0.25, 0.75, 0.2606], ["Si", 0.5, 0.0, 0.2606], ["Si", 0.75, 0.25, 0.2606], ["Si", 0.5, 0.5, 0.2606], ["Si", 0.75, 0.75, 0.2606], ["Si", 0.125, 0.375, 0.2172], ["Si", 0.375, 0.125, 0.2172], ["Si", 0.125, 0.875, 0.2172], ["Si", 0.375, 0.625, 0.2172], ["Si", 0.625, 0.375, 0.2172], ["Si", 0.875, 0.125, 0.2172], ["Si", 0.625, 0.875, 0.2172], ["Si", 0.875, 0.625, 0.2172], ["Si", 0.0, 0.25, 0.1737], ["Si", 0.25, 0.0, 0.1737], ["Si", 0.0, 0.75, 0.1737], ["Si", 0.25, 0.5, 0.1737], ["Si", 0.5, 0.25, 0.1737], ["Si", 0.75, 0.0, 0.1737], ["Si", 0.5, 0.75, 0.1737], ["Si", 0.75, 0.5, 0.1737], ["Si", 0.125, 0.125, 0.1303], ["Si", 0.375, 0.375, 0.1303], ["Si", 0.125, 0.625, 0.1303], ["Si", 0.375, 0.875, 0.1303], ["Si", 0.625, 0.125, 0.1303], ["Si", 0.875, 0.375, 0.1303], ["Si", 0.625, 0.625, 0.1303], ["Si", 0.875, 0.875, 0.1303], ["Si", 0.9996, 0.0043, 0.0877], ["Si", 0.2489, 0.247, 0.0856], ["Si", 0.0055, 0.4971, 0.085], ["Si", 0.2514, 0.7468, 0.0857], ["Si", 0.5045, 0.9991, 0.0858], ["Si", 0.7459, 0.2503, 0.0881], ["Si", 0.4979, 0.5027, 0.086], ["Si", 0.7514, 0.7491, 0.0857], ["Si", 0.1228, 0.3643, 0.0389], ["Si", 0.3818, 0.1269, 0.0426], ["Si", 0.131, 0.8852, 0.0453], ["Si", 0.3702, 0.6183, 0.039], ["Si", 0.6223, 0.3729, 0.0444], ["Si", 0.8669, 0.1245, 0.0452], ["Si", 0.6282, 0.8736, 0.0401], ["Si", 0.8827, 0.6284, 0.0423], ["Si", 0.9697, 0.2531, 0.9979], ["Si", 0.282, 0.9788, 0.001], ["Si", 0.9896, 0.7846, 0.003], ["Si", 0.2672, 0.4664, 0.9949], ["Si", 0.4851, 0.269, 0.9981], ["Si", 0.7715, 0.9866, 0.9975], ["Si", 0.4835, 0.764, 0.999], ["Si", 0.769, 0.4793, 0.005], ["O", 0.8426, 0.4002, 0.5808], ["O", 0.4378, 0.2216, 0.5759], ["O", 0.5465, 0.2109, 0.9565], ["O", 0.6215, 0.4187, 0.5473], ["O", 0.7352, 0.8956, 0.6311], ["O", 0.2672, 0.3541, 0.853], ["Sc", 0.1803, 0.4888, 0.8884], ["O", 0.4224, 0.9314, 0.8888], ["O", 0.6077, 0.7507, 0.8723], ["Sc", 0.3765, 0.5966, 0.6558], ["Nb", 0.4015, 0.3931, 0.7247], ["O", 0.2672, 0.0734, 0.8503], ["Nb", 0.3959, 0.0837, 0.7165], ["O", 0.7076, 0.7587, 0.4852], ["O", 0.5625, 0.5048, 0.8101], ["O", 0.9594, 0.4824, 0.4795], ["Sc", 0.4971, 0.3939, 0.5979], ["O", 0.3825, 0.1003, 0.7762], ["O", 0.7984, 0.3241, 0.6913], ["O", 0.6592, 0.7391, 0.718], ["Nb", 0.4343, 0.4185, 0.8439], ["O", 0.4347, 0.5647, 0.7183], ["O", 0.3798, 0.37, 0.9846], ["Nb", 0.2466, 0.9605, 0.8977], ["O", 0.3365, 0.8897, 0.5841], ["O", 0.5553, 0.5465, 0.467], ["O", 0.0221, 0.93, 0.653], ["O", 0.2497, 0.7882, 0.8969], ["O", 0.6355, 0.0437, 0.8592], ["Sc", 0.6264, 0.5612, 0.7035], ["O", 0.2985, 0.7847, 0.4809], ["O", 0.2628, 0.0254, 0.6687], ["O", 0.3823, 0.3805, 0.449], ["O", 0.0105, 0.3852, 0.8849], ["O", 0.2452, 0.7433, 0.6581], ["Sc", 0.1714, 0.4362, 0.6099], ["O", 0.7903, 0.5625, 0.6582], ["O", 0.4374, 0.2472, 0.6858], ["O", 0.2448, 0.2311, 0.7312], ["O", 0.1473, 0.084, 0.5686], ["O", 0.5433, 0.4921, 0.6481], ["Sc", 0.4675, 0.0244, 0.8345], ["O", 0.2601, 0.445, 0.6838], ["Nb", 0.1267, 0.3121, 0.6962], ["Sc", 0.2688, 0.2079, 0.5467], ["O", 0.0828, 0.6356, 0.8661], ["O", 0.7917, 0.6852, 0.813], ["O", 0.3844, 0.5542, 0.8772], ["Nb", 0.8708, 0.5717, 0.6062], ["O", 0.6404, 0.1114, 0.4476], ["Sc", 0.4386, 0.7415, 0.8962], ["O", 0.0242, 0.0399, 0.4789], ["Sc", 0.634, 0.6026, 0.5172], ["O", 0.9661, 0.6774, 0.7133], ["Sc", 0.5991, 0.9002, 0.7424], ["Sc", 0.6958, 0.9474, 0.51], ["O", 0.7659, 0.8979, 0.7728], ["Nb", 0.9331, 0.2706, 0.847], ["Sc", 0.8745, 0.2722, 0.6387], ["Sc", 0.9886, 0.0796, 0.5376], ["O", 0.7486, 0.0442, 0.9495], ["O", 0.9443, 0.7392, 0.6186], ["Nb", 0.0116, 0.7472, 0.9024], ["O", 0.3777, 0.868, 0.988], ["Nb", 0.7327, 0.5223, 0.8156], ["O", 0.8661, 0.9286, 0.5498], ["Sc", 0.7202, 0.6845, 0.9167], ["O", 0.9917, 0.1715, 0.9554], ["Sc", 0.6468, 0.1741, 0.9057], ["Sc", 0.2419, 0.2186, 0.8062], ["Sc", 0.9207, 0.0335, 0.9185], ["Sc", 0.1141, 0.0937, 0.634], ["Sc", 0.7073, 0.8751, 0.836], ["O", 0.5112, 0.9514, 0.482], ["O", 0.167, 0.3565, 0.5521], ["O", 0.2566, 0.2045, 0.4845], ["O", 0.4918, 0.0061, 0.6403], ["O", 0.7372, 0.5296, 0.8756], ["O", 0.7464, 0.6479, 0.5738], ["O", 0.8856, 0.8867, 0.9844], ["O", 0.0314, 0.5459, 0.5794], ["O", 0.9031, 0.6258, 0.9247], ["O", 0.0118, 0.1894, 0.6798], ["O", 0.1855, 0.2658, 0.6333], ["Nb", 0.3622, 0.89, 0.6424], ["O", 0.7687, 0.5406, 0.749], ["O", 0.5376, 0.8903, 0.8017], ["O", 0.7145, 0.5272, 0.9596], ["O", 0.6879, 0.1329, 0.5389], ["O", 0.518, 0.2901, 0.8661], ["O", 0.9072, 0.1074, 0.8616], ["O", 0.8747, 0.3744, 0.9849], ["O", 0.3432, 0.4962, 0.6022], ["O", 0.5781, 0.0863, 0.7214], ["O", 0.8533, 0.8985, 0.4499], ["O", 0.3693, 0.3703, 0.7837], ["Sc", 0.8189, 0.7337, 0.7509], ["O", 0.5752, 0.384, 0.7287], ["Sc", 0.6109, 0.7726, 0.5984], ["O", 0.0642, 0.2399, 0.8106], ["Sc", 0.6315, 0.2433, 0.6906], ["O", 0.0016, 0.4279, 0.6515], ["O", 0.9219, 0.0971, 0.6068], ["O", 0.7873, 0.2859, 0.8954], ["O", 0.4822, 0.7501, 0.6423], ["O", 0.5897, 0.9218, 0.5599], ["Sc", 0.5671, 0.0991, 0.5931], ["Nb", 0.8869, 0.916, 0.6105], ["Nb", 0.7428, 0.2927, 0.5347], ["O", 0.0656, 0.9314, 0.8969], ["O", 0.6694, 0.2275, 0.6246], ["O", 0.2422, 0.0307, 0.9534], ["O", 0.827, 0.3724, 0.8124], ["O", 0.0703, 0.7519, 0.9605], ["O", 0.5112, 0.6975, 0.5484], ["O", 0.4164, 0.9129, 0.7141], ["Sc", 0.0644, 0.7598, 0.6695], ["O", 0.2056, 0.5026, 0.9495], ["O", 0.9165, 0.2473, 0.5288], ["Sc", 0.4133, 0.8392, 0.5252], ["O", 0.8493, 0.8309, 0.89], ["Sc", 0.9038, 0.4848, 0.7084], ["Sc", 0.0059, 0.414, 0.5337], ["Sc", 0.8501, 0.4401, 0.9198], ["O", 0.739, 0.3117, 0.4755], ["O", 0.0451, 0.4026, 0.7361], ["O", 0.1297, 0.6291, 0.4507], ["O", 0.537, 0.7219, 0.952]]}, "definitions": "The barrier for holes is the channel's valence edge less the insulator's, and that for electrons is the insulator's conduction edge less the channel's. By our own rule, the glass's valence edge passes over one filled level for every 20 anions, which in oxides usually puts it 0.2 to 0.7 eV under the highest, and with nitrogen can put it further. Its conduction edge passes over up to as many empty levels that are spread over fewer than ten atoms.", "run_times": ["r²SCAN and HSE06 on the channel's crystal in our DFT code (8 atoms): 26 s on 16 vCPUs (Intel Xeon).", "melt, quench and vibrations of the glass with PET-MAD, 6 runs (101 atoms): 1,791 to 2,035 s each on 4 vCPUs (AMD EPYC).", "r²SCAN relaxation of the glass in our DFT code, 6 runs (101 atoms): 154 to 974 s each on 16 vCPUs (AMD EPYC, Intel Xeon).", "levels of the glass in our DFT code, once with HSE06 and twice with dielectric-dependent PBE0, 6 runs (101 atoms): 238 to 1,320 s each on 16 vCPUs (AMD EPYC, Intel Xeon).", "melt and quench of the insulator on the channel with PET-MAD, 10 runs (216 atoms): 394 to 1,164 s each on 16 vCPUs (AMD EPYC, Intel Xeon).", "r²SCAN relaxation of the stack in our DFT code, 10 runs (216 atoms): 135 to 239 s each on 16 vCPUs (AMD EPYC, Intel Xeon)."]}